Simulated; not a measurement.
{"step": "SiCl2(CH3)2* → SiCl(CH3)2* + Cl*", "face": "Ir(111)", "about": "Part of a network of reactions for the thermal atomic layer deposition of Ir on itself. The slab was cut from the crystal at rev-vdW-DF2's lattice (a = 3.859 Å), and is 11.1 Å thick, with its lowest 67% of atoms held. In rev-vdW-DF2's tests of this slab with Cl, CO and an adatom, a finer k-mesh than the energies' moved an energy of adsorption by up to 0.02 eV (1.0%), a wider cell (where the site was the same) by 0.05 eV (2.3%), and more held layers by 0.06 eV (2.9%), where the percentages are of those energies' mean size.", "method": "Plane-wave PAW DFT in our DFT code. rev-vdW-DF2 made the structures and vibrations, from starts that learned potentials proposed, and r²SCAN+rVV10, optB88-vdW and RPBE are single points on those structures. optB88-vdW is close kin to rev-vdW-DF2, so their agreement shows little, and RPBE has no dispersion, so it binds large fragments too weakly. A star marks what is adsorbed. Each fragment is alone in its cell on a clean face, where a film that grows is crowded and rough. Energies are electronic, with no zero-point energy unless they say so. The slab is Ir96, with its lowest 64 atoms held, in a cell of 1.03 nm² by 30 Å, with a dipole correction. Its k-mesh is 2×2 shifted for structures and 3×3 shifted for energies, which are extrapolated from a Gaussian smearing of 0.2 eV. Each energy had a search for lower electronic states. rev-vdW-DF2's also tested for a magnet, and the other methods have spin only where it found one. Wavenumbers are with the slab held still, so by the reduced mass the stretch of a bond to one of its atoms is too low, by up to about half where that atom is much the lighter. Reactants and products are each at their lowest found, and apart, from runs that aren't among those timed here. For a metal complex that any cycle doses, a whole silane, H2, O2, O3 and N2O, that is only among the forms in which it lands from the gas. Free molecules and solids were relaxed in rev-vdW-DF2 too, in cells and meshes of their own, and each method has one cutoff for them and the slab. Atoms count as bonded within 1.22 times the sum of their covalent radii plus 0.1 Å, and hollows of different stacking aren't told apart.", "search": "The learned potential PET-MAD began 18 scans and 40 guesses with the bonds half made, and refined the lowest, which it also tried at 24 other places. Another learned potential climbed from 32 copies of the lowest tops. DFT tried 2 of the lowest paths, and a lower one may exist. Moves between sites and conformers are taken to be faster than the step. One calculator jumped between all these structures, which is the likely cause of any warning on its trajectory's energy.", "known_errors": ["Against 15 barriers of small molecules on Ru, Rh, Ir and NiAl, derived from measurements (three are those of functionals that match molecular beams, one of them RPBE), the mean absolute error was 0.41 eV (46% of the mean size) in rev-vdW-DF2, 0.50 (55%) in r²SCAN+rVV10, 0.35 (39%) in optB88-vdW and 0.16 (18%) in RPBE. On average rev-vdW-DF2 put the 7 from the gas 0.56 eV (77%) too low, the 5 splittings on the surface 0.29 eV (31%) too low and the 3 recombinations 0.28 eV (22%) too high. In rev-vdW-DF2, 29 differences between them of over 0.2 eV (0.87 on average) were 58% off, and 86% had the right sign. So rev-vdW-DF2 missed our pass mark (0.2 eV and 25%, with differences under 50% off and 85% right in sign). RPBE met it. Trends between faces are barely tested. No measured case had a halogen, a precursor or a large ligand, or was on Mo or a silicide.", "A random 162 steps were searched again on PET-MAD alone, about three times as hard and from another seed. In rev-vdW-DF2 its top was over 0.1 eV lower (about 14% of a typical barrier) in 24, and that much higher in 11. Only 10 of the lower ones were converged saddles that lead to the products, and those were at most 0.5 eV lower.", "As a test of the program alone, VASP made r²SCAN+rVV10 single points on the same structures for 1099 steps of smaller fragments without spin. Its barriers differed from our DFT code's by a mean 0.004 eV (0.6% of their mean size), and by at most 0.03."], "outcome": "The top is a saddle that was converged on DFT's forces, with a negative curvature along its mode. DFT relaxations from its two sides gave the structures before and after it. Those could stop at 0.05 eV/Å, so either may be a shelf and no true minimum.", "top_above_the_reactants_eV": {"rev-vdW-DF2": 0.49, "r²SCAN+rVV10": 0.47, "optB88-vdW": 0.55, "RPBE": 0.91, "range": "0.44 eV, 73% of their mean size (0.08 eV without RPBE)"}, "top_above_the_free_molecule_eV": {"rev-vdW-DF2": -0.08, "r²SCAN+rVV10": -0.29, "optB88-vdW": -0.11, "RPBE": 1.31, "range": "1.60 eV, 358% of their mean size (0.21 eV without RPBE)", "signs": "differ, but only by RPBE's"}, "reaction_energy_eV": {"rev-vdW-DF2": -1.21, "r²SCAN+rVV10": -1.44, "optB88-vdW": -1.07, "RPBE": -0.6, "range": "0.84 eV, 78% of their mean size (0.37 eV without RPBE)", "signs": "agree"}, "rates": {"about": "By transition-state theory, at kT/h over the highest in free energy of the top and the two sides, with no tunnelling, diffusion or count of equivalent paths. Where two fragments meet, a constant is per site, and is to be multiplied by both coverages. The adsorbate's atoms vibrate harmonically on a rigid slab, with imaginary modes and those under 50 cm⁻¹ raised to that, which understates the entropy of what is loosely bound.", "°C": [200, 300, 400], "forward": {"rev-vdW-DF2_zero_point_change_to_the_top_eV": 0.0, "rev-vdW-DF2_prefactor_over_the_top_at_300_°C_per_s": "7.4e+11", "log10_rate_constant_per_s": {"rev-vdW-DF2": [6.6, 7.5, 8.2], "r²SCAN+rVV10": [6.8, 7.7, 8.3], "optB88-vdW": [6.0, 7.0, 7.8], "RPBE": [2.2, 3.9, 5.1], "range": [4.6, 3.8, 3.2], "range_without_RPBE": [0.8, 0.7, 0.5]}}, "backward": {"rev-vdW-DF2_zero_point_change_to_the_top_eV": 0.0, "rev-vdW-DF2_prefactor_over_the_top_at_300_°C_per_s": "6.2e+12", "log10_rate_constant_per_s": {"rev-vdW-DF2": [-5.3, -2.2, 0.1], "r²SCAN+rVV10": [-7.7, -4.1, -1.6], "optB88-vdW": [-4.5, -1.4, 0.7], "RPBE": [-3.3, -0.5, 1.5], "range": [4.4, 3.6, 3.1], "range_without_RPBE": [3.2, 2.7, 2.3]}}, "from_the_gas": {"about": "Of an ideal gas that is trapped at every collision, and then either leaves or takes this step, on 15 sites a nm².", "collisions_per_site_and_s_at_10_Pa": [7100.0, 6500.0, 6000.0], "log10_chance_per_collision": {"rev-vdW-DF2": [-4.1, -4.0, -4.0], "r²SCAN+rVV10": [-1.9, -2.2, -2.4], "optB88-vdW": [-3.7, -3.8, -3.7], "RPBE": [-18.8, -16.2, -14.4], "range": [16.9, 14.0, 12.0], "range_without_RPBE": [2.2, 1.8, 1.6]}}}, "in_rev-vdW-DF2": {"apart": {"SiCl2(CH3)2*": "Cl to 1 Ir", "SiCl(CH3)2*": "Si to 1 Ir; Cl to 1 Ir", "Cl*": "Cl to 3 Ir"}, "along_the_path": {"before": {"eV_against_the_top_on_the_structures_mesh": -0.48, "parting_Si5–Cl10_Å": 2.07, "bonded": "Cl to 1 Ir"}, "top": {"eV_against_the_top_on_the_structures_mesh": 0.0, "parting_Si5–Cl10_Å": 2.18, "bonded": "Cl to 1 Ir (×2)"}, "after": {"eV_against_the_top_on_the_structures_mesh": -1.6, "parting_Si5–Cl10_Å": 3.67, "bonded": "Si to 1 Ir; Cl to 3 Ir; Cl to 1 Ir"}}, "at_the_top": {"bonds_to_the_slab_Å": {"Cl10–Ir(s)": [2.54], "Cl11–Ir(s)": [2.54]}, "own_bonds_Å": {"C1–Si5": 1.87, "Si5–C6": 1.88, "Si5–Cl10": 2.18, "Si5–Cl11": 2.18}, "bader_charge_e": 0.08, "bader_charges_e": {"C1": -0.75, "Si5": 2.58, "C6": -0.71, "Cl10": -0.63, "Cl11": -0.63}, "work_function_eV": {"clean": 5.75, "with_it": 4.48}, "d_band_centre_of_the_bonded_atoms_when_clean_eV": -2.13, "largest_move_of_a_slab_atom_Å": 0.06, "wavenumbers_cm-1": "109i 48 54 60 88 106 126 156 176 206 211 234 250 327 394 640 699 746 761 803 824 1230 1242 1377 1384 1402 1406 2926 2944 3010 3021 3027 3038", "structure_Å": "C1 0.00 0.00 3.32; H2 0.99 -0.06 2.84; H3 -0.56 0.82 2.86; H4 0.13 0.20 4.40; Si5 -0.93 -1.61 3.17; C6 -1.33 -2.31 4.86; H7 -1.88 -3.26 4.79; H8 -0.40 -2.49 5.42; H9 -1.94 -1.59 5.42; Cl10 -3.00 -1.32 2.57; Cl11 0.37 -3.26 2.57; Ir(s) -3.35 -1.08 0.06; Ir(s) 0.73 -3.43 0.06"}}, "notes": ["SiCl2(CH3)2* is taken as it lands from the gas, with no full bond from its Si to the slab. A form with one may be much lower, and may be the one in which it lands on another face.", "In RPBE the reactant lies above the free molecule at this structure, so that method's rates here mean little."], "run_times": ["a search for a fragment's poses with the learned potential PET-MAD (107 atoms): 702 s on 16 vCPUs (AMD EPYC).", "a search for a step's saddles with the learned potential PET-MAD (107 atoms): 2,405 s on 16 vCPUs (AMD EPYC).", "rev-vdW-DF2 search for a saddle and its ends in our DFT code, with the learned potential PET-MAD choosing the steps (107 atoms): 1,145 s on 16 vCPUs (AMD EPYC).", "rev-vdW-DF2 relaxation of a slab in our DFT code (96 atoms): 58 s on 16 vCPUs (AMD EPYC).", "rev-vdW-DF2 single point on a slab in our DFT code, with a search for lower electronic states, 3 runs (96 to 107 atoms): 37 to 602 s each on 16 vCPUs (AMD EPYC).", "r²SCAN+rVV10 single point on a slab in our DFT code, with a search for lower electronic states, 2 runs (96 to 107 atoms): 257 to 276 s each on 16 vCPUs (AMD EPYC).", "optB88-vdW single point on a slab in our DFT code, with a search for lower electronic states, 2 runs (96 to 107 atoms): 70 to 159 s each on 16 vCPUs (AMD EPYC).", "RPBE single point on a slab in our DFT code, with a search for lower electronic states, 2 runs (96 to 107 atoms): 52 to 136 s each on 16 vCPUs (AMD EPYC, Intel Xeon).", "searches for saddles and their ends with a learned potential, and not DFT (107 atoms): 30 s on one shared H100.", "rev-vdW-DF2 force constants of an adsorbate by finite differences in our DFT code, 2 runs (107 atoms): 1,079 to 1,155 s each on 16 vCPUs (AMD EPYC)."]}